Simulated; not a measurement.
{"formula": "Ba4Rh2Ag5", "space_group": "P2/m", "property": "Bader charges", "method": {"name": "r²SCAN, with Bader's analysis of the density", "program": "our DFT code", "known_error": "In our tests on over 100 crystals, our DFT code's and VASP's mean charges of an element differed by 0.01 e in the median, and by about 0.3 e at most, in perchlorates, where our DFT code's match a calculation with all the electrons."}, "notes": ["Sites are numbered by element in the order of the structure's list, and are given only where an element's atoms differ by 0.05 e or more.", "A Bader charge is not an oxidation state: in a salt it's usually smaller, and in an alloy it also counts how the atoms share the space.", "Our own script averages the atoms' charges, and gives any maximum of the density on a bond between two like atoms of a non-metal or metalloid to those atoms.", "Electrons between the atoms, as in an electride, count as an atom's unless the density has a maximum there."], "structure": {"cell": {"a": 7.488, "b": 4.713, "c": 8.707, "beta": 92.81}, "sites": [["Ba", "2m", 0.2659, 0, 0.5996], ["Ba", "2m", 0.2795, 0, 0.143], ["Rh", "2n", 0.4215, 0.5, 0.3676], ["Ag", "1b", 0, 0.5, 0], ["Ag", "2n", 0.0505, 0.5, 0.3365], ["Ag", "2n", 0.3517, 0.5, 0.872]], "relaxed_in": "r²SCAN", "starting_structure": "a calculated one from the Alexandria database"}, "values": {"mean_charges_e": {"Ba": 1.18, "Rh": -0.92, "Ag": -0.58}, "charges_of_unlike_sites_e": {"Ag1": -0.53, "Ag2": -0.58, "Ag3": -0.6}, "mean_basin_volumes_Å3": {"Ba": 27.8, "Rh": 25.8, "Ag": 28.8}}, "ground_state": {"method": "r²SCAN", "program": "our DFT code", "energy_above_hull_meV_per_atom": 96, "magnetic_order": "none"}, "run_times": {"this_property": ["Our DFT code, r²SCAN single point with Bader charges (11 atoms, 294 k-points): 22 s on 16 vCPUs (Intel Xeon)."]}}